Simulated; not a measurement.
{"step": "SiH2Cl2* → SiH2Cl* + Cl*", "covered_by": "I*, 8 in the cell, or 5.9 a nm²", "face": "Mo₃Si(110)", "about": "Part of a network of reactions for the thermal atomic layer deposition of Mo3Si on itself. The slab was cut from the crystal at rev-vdW-DF2's lattice (a = 4.891 Å), and is 6.7 Å thick, with its lowest 44% of atoms held and Si outermost. In rev-vdW-DF2 it had the lowest surface energy of 15 endings of 5 low-index faces that aren't polar, each in its smallest cell, at chemical potentials midway between those of the film's equilibria with its two neighbouring solids. In rev-vdW-DF2's tests of this slab with Cl, CO and an adatom, a finer k-mesh than the energies' moved an energy of adsorption by up to 0.008 eV (0.5%), a wider cell (where the site was the same) by 0.005 eV (0.3%), and more held layers by 0.05 eV (3.1%), where the percentages are of those energies' mean size.", "method": "Plane-wave PAW DFT in our DFT code. rev-vdW-DF2 made the structures and vibrations, from starts that learned potentials proposed, and r²SCAN+rVV10, optB88-vdW and RPBE are single points on those structures. optB88-vdW is close kin to rev-vdW-DF2, so their agreement shows little. RPBE has no dispersion, so it binds large fragments too weakly, to the slab and to each other. A star marks what is adsorbed. Energies are electronic, with no zero-point energy unless they say so. PET-MAD ran with D3 dispersion. The slab is Mo48Si24, with its lowest 32 atoms held, in a cell of 1.35 nm² by 27.5 Å, with a dipole correction. Its k-mesh is 2×2 shifted for structures and 3×3 shifted for energies, which are extrapolated from a Gaussian smearing of 0.2 eV. Each energy had a search for lower electronic states. rev-vdW-DF2's also tested for a magnet, and the other methods have spin only where it found one. In a bond or a structure the slab's atoms are marked (s) and the layer's (l), and z is from the slab's highest atom under the layer alone. Atoms count as bonded within 1.22 times the sum of their covalent radii plus 0.1 Å, and hollows of different stacking aren't told apart. Wavenumbers are with the slab held still, so by the reduced mass the stretch of a bond to one of its atoms is too low, by up to about half where that atom is much the lighter. The layer is held still too, so the stretch of a heavy atom's bond to one of its light atoms can be several times too low. The layer's copies are spectators, and whatever the equation names is added to them. Every structure has that same count, which stay whole on the slab but are arranged anew, and its energy is taken against the layer alone, as its own search arranged it, which needn't be the lowest way. What is added can squeeze the spectators into the rest of a small cell, which can cost more than on a wide face at this coverage. Only a metal atom that is added, bare or in a complex, may bond to spectators, and not if one of its ligands is their like. Any other bond to one counts as another species, and so as another step. Whether such a layer would form, or last at a process's temperature, isn't tested here. Each reactant and product is at its lowest found, in a cell of its own with the whole layer. But SiH2Cl2* was sought by landing the free molecule, so a lower form may lie behind a barrier. A path may pass through such a form, and the values still count from the given one.", "the_layer_alone_in_rev-vdW-DF2": {"copies_by_their_bonds": {"I to 1 Mo and 1 Si": 8}}, "search": "The learned potential PET-MAD began 18 scans and 40 guesses with the bonds half made, tried tops in 112 further arrangements of the spectators, and refined the lowest. DFT tried 2 of its lowest paths, and a lower one may exist. Moves between sites, of the spectators too, are taken to be faster than the step.", "known_errors": ["Against 15 barriers of small molecules on Ru, Rh, Ir and NiAl, derived from measurements (three are those of functionals that match molecular beams, one of them RPBE), the mean absolute error was 0.41 eV (46% of the mean size) in rev-vdW-DF2, 0.50 (55%) in r²SCAN+rVV10, 0.35 (39%) in optB88-vdW and 0.16 (18%) in RPBE. On average rev-vdW-DF2 put the 7 from the gas 0.56 eV (77%) too low, the 5 splittings on the surface 0.29 eV (31%) too low and the 3 recombinations 0.28 eV (22%) too high. In rev-vdW-DF2, 29 differences between them of over 0.2 eV (0.87 on average) were 58% off, and 86% had the right sign. So rev-vdW-DF2 missed our pass mark (0.2 eV and 25%, with differences under 50% off and 85% right in sign). RPBE met it. Trends between faces are barely tested. No measured case had a halogen, a precursor or a large ligand, or was on Mo or a silicide.", "That check is of clean faces. Among spectators only two values were checked, water's binding among O on Ru and CO's barrier to burning among O on Rh (with 0.44 of a layer, against the measured 0.5), and the mean absolute error was 0.18 eV (20% of the mean size) in rev-vdW-DF2, 0.33 (37%) in r²SCAN+rVV10, 0.18 (21%) in optB88-vdW and 0.27 (30%) in RPBE. These are too few for a pass.", "A lower arrangement may exist. A fragment that is no step's reactant has seldom had such a start.", "Of 161 random states and tops on covered faces, a search twice as long from another seed found one lower by over 0.1 eV for 29 (18%), by 1.12 eV at most, and only a higher one for 25. It found one for 1 of the 2 that had none.", "In 14 random cases with no spin in the narrower cells, VASP's r²SCAN+rVV10 gave the saddles' heights over their two ends within 0.008 eV of this program's on average (1.0% of their mean size), and 0.04 eV at worst."], "outcome": "The top is a saddle that was converged on DFT's forces, with a negative curvature along its mode. DFT relaxations from its two sides gave the structures before and after it. Those could stop at 0.05 eV/Å, so either may be a shelf and no true minimum. It's the highest point of a path of several stages, not all of which DFT followed.", "top_above_the_reactants_eV": {"covered": {"rev-vdW-DF2": 1.85, "r²SCAN+rVV10": 2.01, "optB88-vdW": 1.95, "RPBE": 2.96, "range": "1.11 eV, 51% of their mean size (0.16 eV without RPBE)"}, "clean": {"rev-vdW-DF2": 0.31, "r²SCAN+rVV10": 0.32, "optB88-vdW": 0.33, "RPBE": 0.35}}, "top_above_the_free_molecule_eV": {"covered": {"rev-vdW-DF2": 1.59, "r²SCAN+rVV10": 1.71, "optB88-vdW": 1.59, "RPBE": 3.1, "range": "1.51 eV, 76% of their mean size (0.12 eV without RPBE)", "signs": "agree"}, "clean": {"rev-vdW-DF2": -1.25, "r²SCAN+rVV10": -1.35, "optB88-vdW": -1.11, "RPBE": -0.42}}, "top_above_the_products_eV": {"covered": {"rev-vdW-DF2": 0.59, "r²SCAN+rVV10": 0.58, "optB88-vdW": 0.52, "RPBE": 0.56, "range": "0.07 eV, 12% of their mean size (0.07 eV without RPBE)"}, "clean": {"rev-vdW-DF2": 0.21, "r²SCAN+rVV10": 0.09, "optB88-vdW": 0.29, "RPBE": 0.18}}, "reaction_energy_eV": {"covered": {"rev-vdW-DF2": 1.27, "r²SCAN+rVV10": 1.42, "optB88-vdW": 1.43, "RPBE": 2.41, "range": "1.14 eV, 70% of their mean size (0.16 eV without RPBE)", "signs": "agree"}, "clean": {"rev-vdW-DF2": 0.11, "r²SCAN+rVV10": 0.23, "optB88-vdW": 0.04, "RPBE": 0.17}}, "rise_of_the_top_from_the_clean_face_eV": {"rev-vdW-DF2": 2.84, "r²SCAN+rVV10": 3.06, "optB88-vdW": 2.69, "RPBE": 3.52, "range": "0.83 eV, 27% of their mean size (0.37 eV without RPBE)", "signs": "agree"}, "rates": {"about": "By transition-state theory, at kT/h over the highest in free energy of the top and the two sides, with no tunnelling, diffusion or count of equivalent paths. Where two fragments meet, a constant is per site, and is to be multiplied by both coverages. The adsorbate's atoms vibrate harmonically on a rigid slab, with imaginary modes and those under 50 cm⁻¹ raised to that, which understates the entropy of what is loosely bound. They leave out the layer's own vibrations and the entropy of its arrangements.", "°C": [200, 300, 400], "forward": {"rev-vdW-DF2_zero_point_change_to_the_top_eV": -0.03, "rev-vdW-DF2_prefactor_over_the_top_at_300_°C_per_s": "9.0e+10", "log10_rate_constant_per_s": {"rev-vdW-DF2": [-8.5, -5.1, -2.7], "r²SCAN+rVV10": [-10.1, -6.5, -3.9], "optB88-vdW": [-9.5, -5.9, -3.4], "RPBE": [-20.4, -14.9, -11.0], "range": [11.9, 9.8, 8.3], "range_without_RPBE": [1.6, 1.4, 1.2]}}, "backward": {"rev-vdW-DF2_zero_point_change_to_the_top_eV": -0.01, "rev-vdW-DF2_prefactor_over_the_top_at_300_°C_per_s": "5.1e+12", "log10_rate_constant_per_s": {"rev-vdW-DF2": [6.5, 7.6, 8.4], "r²SCAN+rVV10": [6.5, 7.6, 8.4], "optB88-vdW": [7.2, 8.2, 8.9], "RPBE": [6.8, 7.9, 8.6], "range": [0.7, 0.6, 0.5], "range_without_RPBE": [0.7, 0.6, 0.5]}}, "from_the_gas": {"about": "Of an ideal gas that is trapped at every collision, and then either leaves or takes this step, on 15 sites a nm². It assumes a free way to where the path begins, which may be a ready hole in the layer, so the real chance may be orders of magnitude lower.", "collisions_per_site_and_s_at_10_Pa": [8000.0, 7300.0, 6700.0], "log10_chance_per_collision_if_the_way_in_is_free": {"rev-vdW-DF2": [-22.0, -18.8, -16.6], "r²SCAN+rVV10": [-23.3, -19.9, -17.5], "optB88-vdW": [-21.9, -18.8, -16.6], "RPBE": [-38.1, -32.1, -27.9], "range": [16.2, 13.3, 11.3], "range_without_RPBE": [1.4, 1.1, 0.9]}}}, "in_rev-vdW-DF2": {"apart": {"SiH2Cl2*": "it lies clear of the slab", "Cl*": "Cl to 1 Si", "SiH2Cl*": "Si to 1 Mo and 1 Si; H to 1 Mo"}, "along_the_path": {"before": {"eV_against_the_top_on_the_structures_mesh": -0.09, "parting_Si2–Cl5_Å": 2.62, "bonded": "Si to 1 Si; Cl to 1 Mo"}, "top": {"eV_against_the_top_on_the_structures_mesh": 0.0, "parting_Si2–Cl5_Å": 3.05, "bonded": "Si to 1 Si; Cl to 1 Mo and 1 Si"}, "after": {"eV_against_the_top_on_the_structures_mesh": -0.19, "parting_Si2–Cl5_Å": 3.46, "bonded": "Si to 1 Si; Cl to 1 Mo and 1 Si"}}, "at_the_top": {"bonds_to_the_slab_Å": {"Si2–Si(s)": [2.49], "Cl5–Mo(s)": [2.49], "Cl5–Si(s)": [2.51]}, "own_bonds_Å": {"Cl1–Si2": 2.1, "Si2–H3": 1.49, "Si2–H4": 1.48}, "bader_charge_e": -0.62, "bader_charges_e": {"Cl1": -0.74, "Si2": 1.97, "H3": -0.64, "H4": -0.63, "Cl5": -0.58}, "work_function_eV": {"the_layer_alone": 4.83, "with_it": 5.14}, "wavenumbers_cm-1": "21 87 97 113 128 141 213 243 389 471 707 782 855 2132 2196", "to_the_nearest_spectators_Å": ["H3–I(l) 2.61", "Cl1–I(l) 3.36", "Cl5–I(l) 3.58"], "structure_Å": "Cl1 0.00 0.00 3.73; Si2 -1.72 -0.65 2.71; H3 -2.74 0.31 3.22; H4 -1.98 -1.97 3.33; Cl5 0.54 -2.44 1.71; Si(s) -1.89 -0.58 0.22; Mo(s) 0.42 -1.55 -0.62; Si(s) 2.06 -3.48 0.00; I(l) -4.74 1.48 2.02; I(l) -0.76 2.82 2.08; I(l) 3.49 -4.44 2.14"}}, "notes": ["SiH2Cl2* is bound differently on the clean face (Si to 2 Mo and 2 Si; H to 1 Mo (×2)), so the two faces' values are of unlike states.", "In RPBE the reactant lies above the free molecule at this structure, so barriers and rates from that state mean little there."], "doubts": ["The barrier to getting through the layer from the gas has no estimate here, and may be what limits this step.", "Some of these results are doubtful; see the notes after them."], "notes_on_the_results": {"doubts": ["In rev-vdW-DF2 1 of 5 starts of SiH2Cl2* didn't stay as they were. The lowest of those became SiHCl2* + H*, 0.98 eV above the given state, which may be short-lived.", "In rev-vdW-DF2 2 of 3 starts of SiH2Cl2* on the clean face didn't stay as they were. The lowest of those became SiHCl2* + H*, 0.31 eV above the given state, which may be short-lived.", "On a rigid slab the saddle has no imaginary mode, so its lowest one is left out of the rates."]}, "run_times": ["a search for a fragment's layers with the learned potential PET-MAD (84 atoms): 1,198 s on 16 vCPUs (AMD EPYC).", "anneals by molecular dynamics, and relaxations with a learned potential, and not DFT (80 atoms): 90 s on one shared H100.", "relaxations with a learned potential, and not DFT (80 atoms): 1 s on one shared H100.", "rev-vdW-DF2 relaxation of a slab in our DFT code, 4 runs (80 atoms): 83 to 98 s each on 16 vCPUs (AMD EPYC).", "rev-vdW-DF2 single point on a slab in our DFT code, with a search for lower electronic states, 4 runs (80 to 85 atoms): 63 to 412 s each on 16 vCPUs (AMD EPYC, Intel Xeon).", "a search for a fragment's poses with the learned potential PET-MAD (77 atoms): 263 s on 16 vCPUs (AMD EPYC).", "a search for a step's saddles with the learned potential PET-MAD, 2 runs (77 to 85 atoms): 544 to 1,373 s each on 16 vCPUs (AMD EPYC).", "a search for a fragment's poses among spectators with the learned potential PET-MAD (85 atoms): 788 s on 16 vCPUs (AMD EPYC).", "rev-vdW-DF2 search for a saddle and its ends in our DFT code, with the learned potential PET-MAD choosing the steps (85 atoms): 2,598 s on 16 vCPUs (AMD EPYC).", "r²SCAN+rVV10 single point on a slab in our DFT code, with a search for lower electronic states, 2 runs (80 to 85 atoms): 193 to 249 s each on 16 vCPUs (AMD EPYC).", "optB88-vdW single point on a slab in our DFT code, with a search for lower electronic states, 2 runs (80 to 85 atoms): 54 to 98 s each on 16 vCPUs (AMD EPYC, Intel Xeon).", "RPBE single point on a slab in our DFT code, with a search for lower electronic states, 2 runs (80 to 85 atoms): 44 to 48 s each on 16 vCPUs (AMD EPYC).", "rev-vdW-DF2 force constants of an adsorbate by finite differences in our DFT code (85 atoms): 701 s on 16 vCPUs (Intel Xeon)."]}